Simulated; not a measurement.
{"formula": "Sc5SiSe5", "space_group": "C2/m", "property": "optical response and colour of a metal", "method": {"name": "r²SCAN", "program": "dft", "known_error": "In our tests on 21 metals, its reflectance near 633 nm missed the measured one by 4 percentage points in the median, but by 19 to 28 in copper, TiN and AuAl₂, and in an earlier test by 38 in VN."}, "notes": ["The spectrum is that of independent particles, without local fields or spin–orbit coupling. The free electrons' damping isn't calculated, but taken as 0.1 eV. The transitions between bands are smeared by 0.1 eV, and their lifetimes, which would smooth peaks and dips, are left out.", "A reflectance is a flat surface's at normal incidence, and the colour is that of its mirror reflection in daylight. They and ε are means over polarisations. The film is free-standing and has that mean ε, and the sunlight is AM1.5G. The sphere is far smaller than the wavelength, and a value for a range is a mean over photon energy.", "The lowest plasmon is taken as the first energy at which ε₁ rises through zero with an ε₂ under 2, or under 5 if that zero is sharp. The strongest peak of energy loss can lie far higher."], "values": {"unscreened_plasma_energy_of_free_electrons_eV": 2.83, "least_unscreened_plasma_energy_over_polarisations_eV": 2.55, "polarisation_of_plasmon_and_onset": "in the direction in which the crystal conducts best", "lowest_plasmon_eV": 0.9, "interband_onset_eV": null, "width_of_clear_window_above_plasmon_eV": 0.12, "reflectance_percent": {"450 nm": 33, "550 nm": 32, "633 nm": 31, "650 nm": 31}, "permittivity_at_633_nm": {"ε1": 7.6, "ε2": 7.1}, "interband_ε2": {"0.5 eV": 2.5, "0.75 eV": 3.0, "1 eV": 2.9, "1.25 eV": 4.4, "1.5 eV": 6.9, "2 eV": 6.9, "3 eV": 9.1, "5 eV": 7.0}, "colour_CIELAB": {"L*": 63, "a*": -1, "b*": -2, "C*": 2}, "sunlight_absorbed_by_an_opaque_piece_percent": 66, "daylight_through_a_10_nm_film_percent": 47, "width_of_hyperbolic_range_eV": 0.0, "absorption_of_a_small_sphere_in_water_um2_per_um3": {"400 to 700 nm": 11, "700 to 1350 nm": 5.1}, "mean_interband_ε2_from_800_to_2500_nm": 3.8}, "structure": {"cell": {"a": 12.207, "b": 5.439, "c": 7.687, "beta": 108.45}, "sites": [["Sc", "2a", 0, 0, 0], ["Sc", "4i", 0.339, 0, 0.671], ["Sc", "4i", 0.3413, 0, 0.1699], ["Si", "2b", 0, 0.5, 0], ["Se", "2d", 0, 0.5, 0.5], ["Se", "4i", 0.1703, 0, 0.334], ["Se", "4i", 0.1697, 0, 0.8362]], "relaxed_in": "r²SCAN", "starting_structure": "a calculated one from the Alexandria database"}, "ground_state": {"method": "r²SCAN", "program": "dft", "energy_above_hull_meV_per_atom": 1, "magnetic_order": "none"}, "notes_on_the_results": {"notes": ["The free electrons' plasma energy is 2.83 eV (3.1 along b, 2.8 at 46° from c and 2.6 at 27° from a). The plasmon is given for light polarised in the direction in which the crystal conducts best. With the transitions between bands, the lowest plasmon lies at 0.90 eV, where that polarisation's ε₁ rises through zero and ε₂, with the free electrons' part, is 1.9.", "Up to 8 eV, the mean ε₂ of the transitions between bands has a local peak of 10 at 3.2 eV. For light polarised in the direction in which the crystal conducts best, the ε₂ of the transitions between bands is already over 1 at 0.3 eV, the lowest energy that is looked at, so no onset is given. But it falls under 1 higher up. Counting only energies below 5 eV, it stays there longest from 0.68 eV, and that stretch ends at 1.02 eV. It stays under 1 from the plasmon up to 1.02 eV, which is a clear window of 0.12 eV.", "At 633 nm, depending on the polarisation, the reflectance runs from 29 to 34%, a contrast of 5 points.", "Between 0.5 and 5 eV, a small sphere of it in water absorbs with its most prominent peak at 0.81 eV, where its cross-section for each volume is 20 μm² per μm³ and ε is −3.6 + 2.4i for the polarisation that absorbs most. By 5 eV that cross-section has risen further, to 47. The sphere's plasmon needs ε₁ near −3.5 and a small ε₂.", "From 7.15 eV to 7.74 eV, ε₁ is negative for one polarisation and positive for another, and that is the widest of several such stretches. But to count as hyperbolic it has to be larger in size than ε₂ in both, and no such range is 0.05 eV wide. Within that stretch it comes nearest at 7.62 eV, where ε is −0.44 + 5.2i along b and 0.43 + 5.2i at 17° from c."]}, "run_times": {"this_property": ["r²SCAN single point with independent-particle optics (11 atoms, 240 k-points, 94 empty bands): 31 min on 16 vCPUs (AMD EPYC)."]}}